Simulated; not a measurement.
{"formula": "Rb3KNp2Se6", "space_group": "C2/m", "property": "band gap", "method": {"name": "HSE06, without phonons or spin–orbit coupling", "program": "dft", "known_error": "We have no test on such magnets, and in our tests on four magnetic dioxides of actinides HSE06 missed the measured gap by 0.3 eV on average."}, "notes": ["Spin–orbit coupling, which is left out, splits a partly filled f shell, and may change this gap markedly.", "Coordinates of k are in the reciprocal axes of the conventional cell.", "The remaining notes are on the crystal's structure and ground state.", "A partly filled 5f shell has several states in r²SCAN, and a calculation can end in one that is up to 0.1 eV per atom above the lowest, with another gap and another ranking of the magnetic orders.", "The ground state's moments on neptunium are the spins alone, without the orbital moments that spin–orbit coupling brings. The real moments on neptunium, and their order, may be quite different, or they may vanish.", "r²SCAN puts the filled 5f levels of neptunium too high and the empty ones too low, so the real gap may be much wider than r²SCAN's.", "r²SCAN+rVV10 can choose the wrong magnetic order, or give one to a crystal that really has none."], "caution": "Some of these results are doubtful; see the notes after them.", "structure": {"cell": {"a": 19.929, "b": 4.303, "c": 9.469, "beta": 106.08}, "sites": [["Rb", "2a", 0, 0, 0], ["Rb", "4i", 0.3461, 0, 0.6675], ["K", "2c", 0, 0, 0.5], ["Np", "4i", 0.3319, 0, 0.1689], ["Se", "4i", 0.1725, 0, 0.6343], ["Se", "4i", 0.1804, 0, 0.0477], ["Se", "4i", 0.4717, 0, 0.2403]], "relaxed_in": "r²SCAN+rVV10", "starting_structure": "a calculated one from the Alexandria database"}, "values": {"band_gap_eV": 1.82, "gap_type": "indirect", "valence_top_at": "zone-boundary point k = (1, 0, 0)", "conduction_bottom_at": "zone-boundary point k = (0.5, 0.5, −0.5)", "least_direct_gap_eV": 1.91, "least_direct_gap_at": "zone-boundary point k = (1, 0, 0)", "band_gap_with_spin_orbit_eV": null}, "ground_state": {"method": "r²SCAN+rVV10", "program": "dft", "energy_above_hull_meV_per_atom": 37, "band_gap_eV": 0.93, "band_gap_with_spin_orbit_eV": 0.8, "magnetic_order": "antiferromagnetic", "kind_of_order_is_decided_in_this_method": false}, "notes_on_the_results": {"notes": ["HSE06's state is the lower of two that were found with the d or f orbitals filled differently, by 13 meV per atom.", "HSE06 with spin–orbit coupling isn't set up here for magnets. The change that the coupling makes in r²SCAN+rVV10 would leave a gap of 1.68 eV, but what it does to this partly filled shell there needn't hold in HSE06.", "The remaining notes are on the crystal's structure and ground state.", "Against the structure on which the magnetic orders were first compared, the lowest one's relaxation strains the crystal by up to 1.9%."]}, "run_times": {"this_property": ["HSE06 single point with band energies, 2 runs (12 atoms, 30 k-points, bands at 8 k-points, spin-polarised): 18 to 23 min each on 16 vCPUs (Intel Xeon).", "PBEsol+U single point, 2 runs (12 atoms, 10 k-points, spin-polarised): 44 s to 3.3 min each on 4 vCPUs (Intel Xeon).", "PBEsol+U search for the lowest filling of the orbitals (12 atoms, 10 k-points, spin-polarised, light settings): 9.9 min on 4 vCPUs (Intel Xeon).", "Together these used 12 vCPU-hours."]}}